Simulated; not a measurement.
{"formula": "Sc6Rh5Sn", "space_group": "Immm", "property": "electric field gradients and quadrupole couplings", "method": {"name": "r²SCAN", "program": "dft", "known_error": "In our tests on 74 crystals, 83 quadrupole couplings of various elements lay typically 10% from the measured ones, and within 25% four times in five, though small ones can be far off."}, "notes": ["The gradients are for atoms at rest. Vzz is the tensor's principal value of largest size. A coupling is the size of eQVzz/h, for the isotope's tabulated quadrupole moment Q (Stone, IAEA, INDC(NDS)-0833, 2021). A site's number counts its element's sites in the structure's order.", "Spin–orbit coupling is left out, which can move the gradients at and beside Sn. In our tests it moved some heavy elements' by next to nothing, and Bi's in Bi₂Se₃ by over half."], "caution": "Some of these results are doubtful; see the notes after them.", "values": {"sites": {"Sc1": {"Vzz_1e21_V_per_m2": -0.83, "asymmetry": 0.92, "Vzz_axis": "along c", "isotope": "45Sc", "quadrupole_coupling_size_MHz": 4.4, "highest_NQR_line_MHz": 0.858}, "Sc2": {"Vzz_1e21_V_per_m2": 0.9, "asymmetry": 0.27, "Vzz_axis": "along its bonds to Rh and Sn", "isotope": "45Sc", "quadrupole_coupling_size_MHz": 4.77, "highest_NQR_line_MHz": 1.01}, "Rh1": {"Vzz_1e21_V_per_m2": 2.67, "asymmetry": 0.64}, "Rh2": {"Vzz_1e21_V_per_m2": null}, "Rh3": {"Vzz_1e21_V_per_m2": 1.3, "asymmetry": 0.86}, "Sn": {"Vzz_1e21_V_per_m2": null}}}, "structure": {"cell": {"a": 4.613, "b": 6.564, "c": 13.889}, "sites": [["Sc", "4g", 0, 0.2319, 0], ["Sc", "8l", 0, 0.258, 0.3271], ["Rh", "2b", 0, 0.5, 0.5], ["Rh", "4i", 0, 0, 0.1679], ["Rh", "4j", 0.5, 0, 0.3354], ["Sn", "2c", 0.5, 0.5, 0]], "relaxed_in": "r²SCAN", "starting_structure": "a calculated one from the Alexandria database"}, "ground_state": {"method": "r²SCAN", "program": "dft", "energy_above_hull_meV_per_atom": 81, "magnetic_order": "none"}, "notes_on_the_results": {"notes": ["In 10²¹ V/m², Vzz comes out as +0.38 (asymmetry 0.07) at Rh2 and +1.03 (asymmetry 0.57) at Sn. That isn't given as a value, since it changes much with the k-points.", "At Rh1 and Rh3, a coarser mesh of k-points may change the gradient by up to a quarter, or by 0.04 × 10²¹ V/m² where it is small.", "Where the asymmetry is near 1, Vzz's sign and axis say little."]}, "run_times": {"this_property": ["r²SCAN single point with electric field gradients, 2 runs (12 atoms): 11 s (432 k-points) and 20 s (960 k-points) on 16 vCPUs (Intel Xeon)."]}}